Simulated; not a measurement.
{"material": "amorphous Ga₀.₉Hf₀.₁O₁.₁₃N₀.₂₈ on In₂AsP", "family": "amorphous insulators on silicon, germanium and other cubic channels", "design": {"channel": "In2AsP", "host": "Ga", "guest": "Hf", "share": 0.1, "nitrogen": 0.2}, "what": "one cell of amorphous Ga₀.₉Hf₀.₁O₁.₁₃N₀.₂₈", "formula": "Ga46Hf5N14O58", "method": "Quenched from the melt with the learned potential PET-MAD, which also gave the vibrations, and relaxed with its cell in r²SCAN (our DFT code). The gap with vibrations is from one snapshot, so its difference from the gap at rest is noisy. A gap is at Γ. It passes over one filled level for every 20 anions, and up to as many empty ones that are spread over fewer than ten atoms. The optical permittivity is from r²SCAN in VASP.", "check_against_measurements": {"summary": "This method failed its check, against internal photoemission from one group on 12 channels and photoemission from seven groups on silicon. Between channels, a change in the insulator's conduction edge over the channel's valence edge was 0.68 eV off (root mean square), where 0.5 was allowed and predicting no change gives 0.70. A change of insulator was 0.69 eV off for electrons, against 0.64, and 0.87 for holes, against 0.92. Without silica, both were about twice as far off as predicting no change. Against internal photoemission, the conduction edges of insulators other than silica lay 0.5 eV too low on silicon, on average, and 0.5 eV too high on germanium. Barriers for holes were 0.7 eV too high on average, and Al₂O₃'s and HfO₂'s on silicon 0.9 to 2.3 eV too high. Nine of the alloy channels weren't compared, SiGe among them. The channel's gap, which the barrier for electrons subtracts, is unchecked, as are the density, the permittivity and the bonds.", "properties": {}}, "caveats": ["By our own rule, a cell is partly crystallised if its cations' strongest Bragg peak is over half a perfect crystal's. Glassy ones have 0.15 to 0.4 of it, and some lie between.", "The hybrid's gaps of these glasses can miss those of real films by about 2 eV either way. Silica's is 9.9 eV against a measured 8.9 (Afanas'ev and Stesmans, 2000)."], "quench_ps": 14.7, "partly_crystallised": false, "density_g_cm3": 5.419, "optical_permittivity_zz": 3.776, "gap_ev": {"r2scan": 2.18, "hse06": 3.154, "dielectric_dependent_pbe0": 4.017, "dielectric_dependent_pbe0_with_vibrations": 3.92}, "cations": {"Ga": {"anions_around": 4.087, "median_bond_angstrom": 1.88}, "Hf": {"anions_around": 6.6, "median_bond_angstrom": 2.136}}, "largest_force_left_ev_angstrom": 0.051, "structure_from_learned_potential": {"lattice_angstrom": [[11.724, 0.0, 0.0], [0.0, 11.724, 0.0], [0.0, 0.0, 11.724]], "sites_fractional": [["Ga", 0.8827, 0.3964, 0.4539], ["Ga", 0.0925, 0.4054, 0.647], ["O", 0.5516, 0.4755, 0.9465], ["Ga", 0.6779, 0.5239, 0.4721], ["N", 0.9507, 0.2876, 0.3656], ["O", 0.7054, 0.4736, 0.6251], ["O", 0.8525, 0.6688, 0.6145], ["Ga", 0.5612, 0.6426, 0.3111], ["Ga", 0.6843, 0.8657, 0.3091], ["O", 0.9578, 0.3612, 0.086], ["Ga", 0.1971, 0.8742, 0.1672], ["O", 0.7316, 0.5173, 0.0872], ["Ga", 0.5053, 0.5818, 0.8473], ["N", 0.2436, 0.866, 0.7632], ["N", 0.3665, 0.4957, 0.5093], ["N", 0.3496, 0.9097, 0.1848], ["Ga", 0.6369, 0.7794, 0.8052], ["Ga", 0.1035, 0.3021, 0.3797], ["N", 0.1623, 0.7287, 0.1783], ["Ga", 0.3894, 0.4028, 0.6411], ["O", 0.8538, 0.0257, 0.6423], ["O", 0.9381, 0.4379, 0.5959], ["O", 0.7766, 0.2387, 0.7283], ["O", 0.428, 0.9757, 0.7014], ["Hf", 0.9486, 0.1473, 0.7318], ["Ga", 0.673, 0.3214, 0.3446], ["O", 0.0434, 0.0173, 0.8202], ["O", 0.9184, 0.7665, 0.2326], ["Ga", 0.0866, 0.4632, 0.1233], ["O", 0.0352, 0.851, 0.6206], ["O", 0.0137, 0.7282, 0.425], ["Ga", 0.2115, 0.5351, 0.4874], ["Ga", 0.0487, 0.0739, 0.2804], ["Hf", 0.4714, 0.1454, 0.7002], ["O", 0.6348, 0.0588, 0.7819], ["Ga", 0.4825, 0.2246, 0.219], ["O", 0.6025, 0.1838, 0.3128], ["O", 0.6014, 0.0906, 0.5658], ["Ga", 0.3227, 0.9906, 0.84], ["Ga", 0.7241, 0.755, 0.5421], ["O", 0.4566, 0.9886, 0.9503], ["O", 0.7014, 0.1017, 0.0007], ["O", 0.7586, 0.3114, 0.2123], ["Ga", 0.2849, 0.1101, 0.4575], ["O", 0.3274, 0.1488, 0.808], ["Ga", 0.3273, 0.889, 0.6147], ["O", 0.8403, 0.6851, 0.0241], ["Ga", 0.6918, 0.3677, 0.0823], ["O", 0.8144, 0.5252, 0.3867], ["O", 0.9377, 0.1318, 0.1671], ["N", 0.6793, 0.7185, 0.247], ["O", 0.2988, 0.9424, 0.4695], ["Hf", 0.8175, 0.6285, 0.1969], ["Ga", 0.2792, 0.6285, 0.2205], ["O", 0.9817, 0.5494, 0.207], ["Ga", 0.3943, 0.9341, 0.3306], ["O", 0.3784, 0.3232, 0.2895], ["O", 0.0294, 0.3051, 0.755], ["O", 0.3549, 0.1724, 0.5772], ["Ga", 0.7607, 0.5672, 0.9392], ["Ga", 0.2508, 0.5055, 0.96], ["Ga", 0.3583, 0.02, 0.0733], ["O", 0.3272, 0.3641, 0.938], ["Ga", 0.9133, 0.2852, 0.2138], ["O", 0.1238, 0.2307, 0.9519], ["Ga", 0.6813, 0.3163, 0.6264], ["Ga", 0.2564, 0.2418, 0.223], ["O", 0.1751, 0.5724, 0.344], ["O", 0.5431, 0.2354, 0.8549], ["O", 0.9204, 0.1728, 0.905], ["O", 0.2462, 0.5103, 0.1172], ["N", 0.5863, 0.4524, 0.3603], ["O", 0.1545, 0.382, 0.5021], ["O", 0.3614, 0.1701, 0.1261], ["N", 0.7769, 0.8693, 0.4464], ["O", 0.055, 0.1141, 0.602], ["N", 0.9905, 0.7659, 0.8599], ["O", 0.4112, 0.096, 0.3541], ["O", 0.7669, 0.3298, 0.9499], ["O", 0.6704, 0.6287, 0.8272], ["Hf", 0.0565, 0.0726, 0.9859], ["Ga", 0.0808, 0.8663, 0.7764], ["O", 0.5486, 0.303, 0.0966], ["Ga", 0.809, 0.0417, 0.1078], ["Ga", 0.8718, 0.8238, 0.9538], ["Ga", 0.3342, 0.7328, 0.7837], ["O", 0.2466, 0.3717, 0.7176], ["O", 0.9124, 0.9596, 0.0192], ["Ga", 0.0569, 0.6696, 0.2813], ["Ga", 0.0066, 0.6968, 0.5768], ["O", 0.9947, 0.9749, 0.3903], ["O", 0.3307, 0.6073, 0.8754], ["O", 0.4681, 0.5314, 0.7035], ["O", 0.1172, 0.5838, 0.6125], ["O", 0.7231, 0.9815, 0.2147], ["O", 0.3628, 0.7332, 0.6208], ["O", 0.7473, 0.3009, 0.4829], ["O", 0.1363, 0.3388, 0.2186], ["O", 0.7091, 0.865, 0.9156], ["Ga", 0.9838, 0.9866, 0.5492], ["Ga", 0.613, 0.9932, 0.928], ["O", 0.2293, 0.0044, 0.9739], ["N", 0.4134, 0.6061, 0.292], ["Ga", 0.7028, 0.2069, 0.8712], ["N", 0.0895, 0.4901, 0.9495], ["Ga", 0.7008, 0.997, 0.6481], ["O", 0.5456, 0.921, 0.3774], ["Ga", 0.4801, 0.3384, 0.955], ["Ga", 0.4252, 0.4592, 0.3588], ["Ga", 0.4619, 0.6209, 0.5679], ["Ga", 0.0028, 0.6128, 0.894], ["N", 0.8817, 0.5089, 0.8437], ["N", 0.1774, 0.1578, 0.3454], ["O", 0.5224, 0.3058, 0.6364], ["O", 0.4863, 0.7467, 0.8342], ["O", 0.1081, 0.0024, 0.152], ["Ga", 0.5581, 0.0756, 0.418], ["N", 0.5975, 0.6634, 0.4911], ["Ga", 0.9104, 0.8383, 0.3702], ["O", 0.6719, 0.8425, 0.667], ["Ga", 0.2353, 0.2704, 0.8461], ["Ga", 0.8391, 0.527, 0.6898], ["Hf", 0.9548, 0.3483, 0.9174]]}, "structure_after_r2scan": {"lattice_angstrom": [[11.708, 0.259, -0.01], [0.259, 11.89, 0.196], [-0.01, 0.196, 11.507]], "sites_fractional": [["Ga", 0.8784, 0.3958, 0.4486], ["Ga", 0.0929, 0.4049, 0.6439], ["O", 0.5472, 0.4634, 0.9578], ["Ga", 0.6691, 0.5237, 0.4616], ["N", 0.9502, 0.2904, 0.3593], ["O", 0.7059, 0.4734, 0.6189], ["O", 0.8513, 0.668, 0.6105], ["Ga", 0.5461, 0.6681, 0.3086], ["Ga", 0.683, 0.8665, 0.3053], ["O", 0.9575, 0.3688, 0.0845], ["Ga", 0.2002, 0.8773, 0.1644], ["O", 0.7306, 0.5246, 0.0893], ["Ga", 0.5091, 0.5764, 0.8534], ["N", 0.2461, 0.8686, 0.769], ["N", 0.3661, 0.4998, 0.5088], ["N", 0.3517, 0.9066, 0.1894], ["Ga", 0.6335, 0.7774, 0.8139], ["Ga", 0.102, 0.3072, 0.375], ["N", 0.159, 0.7363, 0.1665], ["Ga", 0.3915, 0.4039, 0.6433], ["O", 0.855, 0.0243, 0.646], ["O", 0.9381, 0.438, 0.5882], ["O", 0.7772, 0.2383, 0.7307], ["O", 0.4276, 0.9752, 0.7036], ["Hf", 0.9481, 0.1477, 0.7291], ["Ga", 0.6735, 0.308, 0.3481], ["O", 0.0449, 0.0169, 0.8213], ["O", 0.9073, 0.7668, 0.2344], ["Ga", 0.0852, 0.4672, 0.1203], ["O", 0.0372, 0.8495, 0.6215], ["O", 0.0172, 0.7347, 0.4239], ["Ga", 0.2093, 0.5349, 0.4851], ["Ga", 0.0489, 0.0807, 0.2857], ["Hf", 0.4774, 0.1422, 0.7016], ["O", 0.6334, 0.0515, 0.7782], ["Ga", 0.4831, 0.2207, 0.2237], ["O", 0.608, 0.1747, 0.3146], ["O", 0.6017, 0.0846, 0.5654], ["Ga", 0.3268, 0.9899, 0.8421], ["Ga", 0.7171, 0.7517, 0.5411], ["O", 0.4628, 0.9881, 0.9549], ["O", 0.7077, 0.0991, 0.9965], ["O", 0.7505, 0.3176, 0.2081], ["Ga", 0.285, 0.1148, 0.4614], ["O", 0.3315, 0.1478, 0.812], ["Ga", 0.3295, 0.8901, 0.6198], ["O", 0.8514, 0.6809, 0.0235], ["Ga", 0.6751, 0.3837, 0.0763], ["O", 0.8075, 0.5279, 0.3756], ["O", 0.9344, 0.1353, 0.1652], ["N", 0.6715, 0.7249, 0.2422], ["O", 0.2971, 0.9487, 0.4734], ["Hf", 0.8134, 0.626, 0.2041], ["Ga", 0.2758, 0.6305, 0.2126], ["O", 0.9838, 0.5555, 0.2067], ["Ga", 0.3906, 0.9397, 0.3355], ["O", 0.3783, 0.3238, 0.2891], ["O", 0.0319, 0.3008, 0.7507], ["O", 0.3579, 0.1752, 0.5769], ["Ga", 0.7732, 0.5709, 0.9408], ["Ga", 0.2512, 0.5006, 0.9565], ["Ga", 0.363, 0.0206, 0.0771], ["O", 0.3241, 0.3574, 0.9407], ["Ga", 0.904, 0.2877, 0.2071], ["O", 0.1232, 0.2277, 0.9542], ["Ga", 0.6801, 0.3192, 0.6252], ["Ga", 0.2591, 0.2437, 0.2227], ["O", 0.1758, 0.5815, 0.3401], ["O", 0.5474, 0.2324, 0.8556], ["O", 0.9213, 0.1751, 0.9061], ["O", 0.244, 0.515, 0.1144], ["N", 0.5833, 0.4342, 0.371], ["O", 0.155, 0.3846, 0.496], ["O", 0.3635, 0.1681, 0.1268], ["N", 0.771, 0.8687, 0.4482], ["O", 0.0529, 0.1119, 0.5964], ["N", 0.9941, 0.7658, 0.8592], ["O", 0.4121, 0.0976, 0.3537], ["O", 0.7668, 0.3355, 0.952], ["O", 0.6683, 0.6253, 0.8329], ["Hf", 0.0578, 0.0722, 0.9882], ["Ga", 0.0837, 0.8669, 0.7792], ["O", 0.5492, 0.2935, 0.0983], ["Ga", 0.8147, 0.0425, 0.1089], ["Ga", 0.8771, 0.8233, 0.9575], ["Ga", 0.3355, 0.7333, 0.7915], ["O", 0.2477, 0.3722, 0.7173], ["O", 0.9175, 0.9565, 0.0212], ["Ga", 0.0539, 0.6781, 0.2734], ["Ga", 0.0057, 0.6998, 0.5786], ["O", 0.9855, 0.9787, 0.3891], ["O", 0.3341, 0.6021, 0.8765], ["O", 0.4739, 0.5252, 0.7074], ["O", 0.1133, 0.5793, 0.6133], ["O", 0.7227, 0.9828, 0.2122], ["O", 0.3648, 0.7347, 0.6255], ["O", 0.7558, 0.2945, 0.4864], ["O", 0.1409, 0.346, 0.2171], ["O", 0.7111, 0.861, 0.9194], ["Ga", 0.9837, 0.9866, 0.5502], ["Ga", 0.6186, 0.9945, 0.9292], ["O", 0.2329, 0.0023, 0.9784], ["N", 0.4153, 0.6032, 0.2785], ["Ga", 0.7089, 0.2135, 0.8781], ["N", 0.0916, 0.4858, 0.9448], ["Ga", 0.7046, 0.9877, 0.6476], ["O", 0.5431, 0.9171, 0.3796], ["Ga", 0.4764, 0.3281, 0.9568], ["Ga", 0.4272, 0.4587, 0.3554], ["Ga", 0.4584, 0.6183, 0.57], ["Ga", 0.0044, 0.6126, 0.8908], ["N", 0.8868, 0.5106, 0.8384], ["N", 0.1764, 0.1612, 0.3457], ["O", 0.523, 0.3026, 0.6357], ["O", 0.4855, 0.7419, 0.8447], ["O", 0.1091, 0.0076, 0.1582], ["Ga", 0.5601, 0.0672, 0.418], ["N", 0.5909, 0.6644, 0.4864], ["Ga", 0.9072, 0.8431, 0.3707], ["O", 0.6698, 0.8364, 0.67], ["Ga", 0.2347, 0.268, 0.8473], ["Ga", 0.8386, 0.5249, 0.6828], ["Hf", 0.9558, 0.3475, 0.9157]]}, "run_times": ["r²SCAN and HSE06 on the channel's crystal in our DFT code (8 atoms): 118 s on 16 vCPUs (AMD EPYC).", "melt, quench and vibrations of the glass with PET-MAD, 6 runs (123 atoms): 2,699 to 3,093 s each on 4 vCPUs (AMD EPYC).", "r²SCAN relaxation of the glass in our DFT code, 6 runs (123 atoms): 178 to 800 s each on 16 vCPUs (AMD EPYC, Intel Xeon).", "levels of the glass in our DFT code, once with HSE06 and twice with dielectric-dependent PBE0, 6 runs (123 atoms): 485 to 1,873 s each on 16 vCPUs (AMD EPYC, Intel Xeon).", "melt and quench of the insulator on the channel with PET-MAD, 10 runs (277 atoms): 645 to 2,672 s each on 16 vCPUs (AMD EPYC, Intel Xeon).", "r²SCAN relaxation of the stack in our DFT code, 10 runs (277 atoms): 356 to 872 s each on 16 vCPUs (Intel Xeon)."]}